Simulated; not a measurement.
{"formula": "BaSn5", "space_group": "P6/mmm", "property": "sound speeds, the Debye temperature, and rough estimates of the thermal conductivity", "method": {"name": "Christoffel's equation for sound, starting from the crystal as relaxed in rev-vdW-DF2", "program": "VASP 6.6.1", "run_in": "rev-vdW-DF2", "by_quantity": ["Debye temperature, longitudinal speed of sound, transverse speed of sound: rev-vdW-DF2, from the elastic constants"], "in_general": "The elastic constants, from strained cells in the ground state's own method, give the speeds and the Debye temperature. Cahill's model gives the conductivity of a glass, and Slack's formula a rough one for the crystal, with no scattering calculated and the anharmonicity guessed from Poisson's ratio. In our test on 51 measured crystals, with r²SCAN's elastic constants, Slack's was typically off by a factor of 2.6, either way. The ground state's own program gives the stresses. Our own scripts fit the elastic constants to them, and apply the published formulas."}, "structure": {"cell": {"a": 5.424, "c": 7.086}, "sites": [["Ba", "1a", 0, 0, 0], ["Sn", "1b", 0, 0, 0.5], ["Sn", "4h", "1/3", "2/3", 0.2881]], "relaxed_in": "rev-vdW-DF2", "starting_structure": "a calculated one from the Materials Project"}, "values": {"longitudinal_sound_speed_of_a_polycrystal_in_km/s": 3.0, "shear_sound_speed_of_a_polycrystal_in_km/s": 1.56, "Debye_mean_of_the_sound_speeds_in_km/s": 1.72, "highest_sound_speed_in_any_direction_in_km/s": 3.13, "lowest_sound_speed_in_any_direction_in_km/s": 1.22, "acoustic_impedance_of_a_polycrystal_in_MRayl": 20.2, "Debye_temperature_from_the_elastic_constants_in_K": 165, "least_lattice_thermal_conductivity_at_300_K_by_Cahill's_model_in_W/(m_K)": 0.34, "lattice_thermal_conductivity_at_300_K_by_Slack's_formula_in_W/(m_K)": null}, "notes_on_the_results": {"notes": ["Sound, from the elastic constants by VASP's rev-vdW-DF2: in a polycrystal 3.00 km/s lengthwise and 1.56 in shear, from a bulk modulus of 38.5 GPa, a shear modulus of 16.5 GPa and a density of 6.72 g/cm³. Its acoustic impedance is 20.2 MRayl.", "The three waves' speeds in km/s are 3.13, 1.74 and 1.22 along a; 3.07, 1.74 and 1.74 along c. Over all directions they range from 1.22 to 3.13.", "Debye temperature: 165 K, from a mean speed of 1.72 km/s, which is over the single crystal's directions and weights the slowest waves most.", "Cahill's model gives 0.34 W/(m K) at 300 K for the conductivity that its lattice would have as a glass, which is roughly the least that it could have.", "In rev-vdW-DF2 it is a metal, whose electrons carry and scatter heat, so Slack's estimate is left out."]}, "run_times": {"this_calculation": ["The learned potential PET-OMat, finite-difference Hessian to precondition DFT's relaxation, 4 runs (6 atoms): 11 to 12 s each on 4 vCPUs (AMD EPYC), summing to 46 s.", "VASP, rev-vdW-DF2 relaxation in a fixed cell for the elastic constants, 4 runs (6 atoms, 1,690 k-points): from 8.5 min (3 steps) to 32 min (4 steps) on 16 vCPUs (AMD EPYC), summing to 77 min.", "Together these used 21 vCPU-hours."]}}